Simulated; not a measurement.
{"formula": "K3V5O14", "space_group": "P31m", "property": "piezoelectric response", "method": {"name": "r²SCAN, from the Berry phases and stresses of strained cells, the Born charges and the vibrations at Γ, at 0 K", "program": "dft", "known_error": "In our tests of r²SCAN on three crystals like wurtzite, d₃₃ was 2 to 20% from the measured one, and a soft crystal's coefficients, or those whose electrons' and atoms' parts largely cancel, can be much further off."}, "notes": ["The coefficients are the independent ones of one domain, in Voigt's notation, with x along a and y in the plane of a and b. e is for a held strain, and d for a free crystal. Both change sign in the inverted crystal.", "The remaining notes are on the crystal's structure and ground state.", "In our tests on thirteen oxides of pentavalent V, the gap in r²SCAN was from 13% narrower than the measured one to 30% wider, and more often wider."], "structure": {"cell": {"a": 8.645, "c": 5.063}, "sites": [["K", "3c", 0.3909, 0, 0], ["V", "2b", "1/3", "2/3", 0.4677], ["V", "3c", 0.7712, 0, 0.4791], ["O", "2b", "1/3", "2/3", 0.7893], ["O", "3c", 0.1685, 0, 0.4097], ["O", "3c", 0.7512, 0, 0.7929], ["O", "6d", 0.1684, 0.7071, 0.3498]], "relaxed_in": "r²SCAN", "starting_structure": "a measured one from the Crystallography Open Database"}, "values": {"largest_longitudinal_e_C_per_m2": 0.68, "largest_longitudinal_d_pC_per_N": 22.1, "largest_shear_d_pC_per_N": 43.2, "size_of_hydrostatic_d_pC_per_N": 16.3, "largest_longitudinal_g_mV_m_per_N": 326, "largest_thickness_coupling_k2_percent": 12.9, "largest_shear_thickness_coupling_k2_percent": 11.0, "largest_clamped_film_e31f_C_per_m2": 0.37, "largest_harvesting_figure_GPa": 1.5, "e_C_per_m2": {"e11": 0.11, "e15": 0.6, "e31": 0.17, "e33": 0.44}, "d_pC_per_N": {"d11": 1.5, "d15": 43.1, "d31": -1.2, "d33": 18.6}, "elastic_constants_GPa": {"C11": 139, "C12": 74.8, "C13": 22.8, "C33": 26.7, "C44": 13.9, "C15": 0.4}}, "ground_state": {"method": "r²SCAN", "program": "dft", "energy_above_hull_meV_per_atom": 0, "magnetic_order": "none"}, "notes_on_the_results": {"notes": ["The longitudinal e is largest in size along (x, y, z) = (0.75, 0.00, 0.66), at +0.68 C/m². Of that, +0.60 comes from the electrons with the atoms held, and +0.08 from the atoms' shifts, to which the vibration at 306 cm⁻¹ (62% O and 38% V, by kinetic energy) gives +0.43.", "A plate's most nearly longitudinal thickness vibration has a coupling k² of up to 12.9%, with the plate's normal along c. Along it, the static permittivity with the cell held is 5.6, and the stiffness against stretching is 27 GPa. A shear thickness vibration's k² is up to 11.0%, with the normal along (x, y, z) = (−1.00, 0.00, 0.07). Its motion is along (x, y, z) = (0.02, 0.00, 1.00), with an e of 0.60 C/m² in size and a stiffness at zero field of 13.9 GPa. The static permittivity along that normal is 23.6.", "In a film that its substrate holds in the plane, the transverse coefficient e₃₁,f, which is the charge on its faces for a stretch in the plane, is up to 0.37 C/m² in size, with the film's normal along (x, y, z) = (−0.54, 0.00, 0.84). With that normal, e₃₁,f is −0.37 C/m² for a stretch along (x, y, z) = (0.84, 0.00, 0.54), against −0.19 for one across that. Of the −0.37, −0.74 comes from the electrons with the atoms held, and +0.37 from the atoms' shifts, to which the vibration at 220 cm⁻¹ (79% O and 20% V, by kinetic energy) gives +0.46. The harvesting figure e₃₁,f²/ε is up to 1.5 GPa, with the normal along (x, y, z) = (−0.38, 0.00, 0.93), where e₃₁,f is 0.35 C/m² in size and the film's relative permittivity is 9.2.", "In size, the largest longitudinal d is 22.1 pC/N, along (x, y, z) = (0.66, 0.00, 0.75). The largest voltage coefficient g of a plate with electrodes on its faces, which is d over the free crystal's permittivity, both along its normal, is 326 mV m/N, along c. The largest shear coefficient of any cut is 43.2 pC/N in size, with the field along the lattice's [1 −1 0], and the shear in a plane that contains the field. The hydrostatic coefficient, which is the polarisation that an equal pressure on all sides gives, is 16.3 pC/N in size. For a field along the polar axis, in whichever sense gives the larger result, the least of the three principal strain coefficients is −1.2 pC/N."]}, "run_times": {"this_property": ["r²SCAN DFPT Γ-point phonons, permittivity and Born charges with their ground state (22 atoms, 48 k-points, further k-points of its own for the field's response): 2.5 min on 4 vCPUs (Intel Xeon 6975P-C).", "r²SCAN single point with Berry-phase polarisation, 5 runs (22 atoms, 45 k-points): 20 to 26 s each on 4 vCPUs (AMD EPYC), summing to 2.1 min.", "Together these used 18 vCPU-minutes."]}}